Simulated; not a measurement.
{"formula": "Ca2BiHfO6", "space_group": "R3", "property": "band gap", "method": {"name": "HSE06, without phonons or spin–orbit coupling, but for the values that name the coupling", "program": "dft", "known_error": "We have no test on such magnets, and in our tests on 44 magnetic insulators of 3d metals HSE06 missed the measured gap by 0.7 eV on average."}, "notes": ["Whether the gap is direct is judged in the zone of the magnetic cell, which is twice as large as the crystal's primitive cell and folds its bands.", "That is with the moments along c, and is only an estimate, since a magnet's band edges may be other states in the two methods.", "The remaining notes are on the crystal's structure and ground state.", "r²SCAN can choose the wrong magnetic order, or give one to a crystal that really has none."], "caution": "The crystal's structure or ground state is in some doubt; see the notes after the results.", "structure": {"cell": {"a": 5.738, "c": 14.712}, "sites": [["Ca", "3a", 0, 0, 0], ["Ca", "3a", 0, 0, 0.4976], ["Bi", "3a", 0, 0, 0.2207], ["Hf", "3a", 0, 0, 0.7184], ["O", "9b", 0.0599, 0.7201, 0.7837], ["O", "9b", 0.0696, 0.3705, 0.2885]], "relaxed_in": "r²SCAN", "starting_structure": "a calculated one from the Alexandria database"}, "values": {"band_gap_eV": 1.11, "gap_type": "indirect", "least_direct_gap_eV": 1.21, "band_gap_with_spin_orbit_eV": 1.09, "sizes_of_the_largest_moments_within_atomic_spheres_μB": {"O": 0.16, "Bi": 0.12}}, "ground_state": {"method": "r²SCAN", "program": "dft", "energy_above_hull_meV_per_atom": 74, "band_gap_eV": 0.38, "band_gap_with_spin_orbit_eV": 0.36, "magnetic_order": "antiferromagnetic"}, "notes_on_the_results": {"notes": ["The gap with spin–orbit coupling is HSE06's, less the 0.02 eV that the coupling takes from the gap in r²SCAN on this structure.", "The coupling changes the ground state's gap by at most a third, and on average narrows its direct gaps by under a third of the least one, so the bands are taken not to be inverted by it.", "The remaining notes are on the crystal's structure and ground state.", "By the formula's charges, its Bi has a partly filled s shell, so in the real crystal those ions may split into two valences, and have no moments. In our tests the lowest forms of BaBiO₃, SrBiO₃ and BiO₂ had two Bi sites and no moments."]}, "run_times": {"this_property": ["HSE06 single point with band energies (20 atoms, 24 k-points, bands at 10 k-points, spin-polarised): 2.2 min on 16 vCPUs (AMD EPYC)."]}}